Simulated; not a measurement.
{"formula": "BaO", "space_group": "P6_3/mmc", "property": "surface energy and band edges", "of": {"face": "(1 1 -2 0)", "termination": "BaO, with BaO at 2.26 Å beneath it as cut"}, "method": {"name": "r²SCAN+rVV10 on a slab, with HSE06 for the band edges that are marked so", "program": "dft", "known_error": "In our tests on ten faces, ionisation energies were on average 0.4 eV off in HSE06 and 0.8 in r²SCAN, and up to 1.1 and 1.7 too low (MgO), and seven faces' affinities 0.3 and 0.4 eV off on average, and up to 0.9 and 1.2; the surface energy is untested."}, "notes": ["The band edges are the crystal's own, and leave out the face's states in the gap.", "The cut breaks 9.2 Ba–O (2.61 Å) bonds per nm², for the two new faces together.", "The slab is bare and stoichiometric. A learned potential (PET-OMat) chose its cut and starting positions, from which r²SCAN+rVV10 relaxed it, with its middle held. A reconstruction may have been missed.", "The remaining notes are on the crystal's structure and ground state.", "The gap in r²SCAN+rVV10 is typically 20 to 30% too narrow, by our tests."], "caution": "Some of these results are doubtful; see the notes after them.", "structure": {"cell": {"a": 4.519, "c": 5.552}, "sites": [["Ba", "2c", "1/3", "2/3", 0.25], ["O", "2d", "1/3", "2/3", 0.75]], "relaxed_in": "r²SCAN+rVV10", "starting_structure": "a calculated one from the Materials Project", "slab": {"atoms": 40, "thickness_A": 22.6, "surface_cell": {"a": 5.55, "b": 7.83, "gamma": 90.0}}}, "values": {"surface_energy_J_per_m2": 0.55, "ionisation_energy_eV": 2.85, "electron_affinity_eV": 0.46, "ionisation_energy_hse06_eV": 3.41, "electron_affinity_hse06_eV": -0.08, "gap_at_face_eV": 1.97, "empty_surface_states_below_conduction_bottom_eV": 0.42, "tensile_surface_stress_averaged_over_directions_N_per_m": 0.9, "outer_atoms_move_out_from_slab_middle_A": {"Ba": -0.01, "O": -0.24}}, "measured": ["Measured on BaO (Fm-3m): electron affinity 0.57 eV (powder, quoted from Tsou and Hensley).", "Measured on BaO (Fm-3m): electron affinity 0.57 eV.", "Measured on BaO (Fm-3m): ionisation energy 5 eV (photoemission threshold)."], "ground_state": {"method": "r²SCAN+rVV10", "program": "dft", "energy_above_hull_meV_per_atom": 69, "magnetic_order": "none"}, "notes_on_the_results": {"notes": ["The lowest of the face's empty states lies only 0.88 eV under the vacuum level, and so may reach well outside the face.", "The remaining notes are on the crystal's structure and ground state.", "The crystal's relaxation began in space group P6_3mc with 4 atoms in the primitive cell, and ended within 0.03 Å of the higher symmetry of space group P6_3/mmc.", "The crystal lies 69 meV per atom above another structure of this formula, a measured one (COD 9008599) in space group Fm-3m."]}, "run_times": {"this_property": ["The learned potential PET-OMat, first guess at the structure, which DFT may not use (4 atoms): 10 s on 4 vCPUs (AMD EPYC).", "The learned potential PET-OMat, screening and relaxations of candidate slabs, 3 runs (at most 128 atoms): from 17 s (1 face) to 80 s (13 faces) on 16 vCPUs (Intel Xeon), summing to 2.0 min.", "r²SCAN+rVV10 relaxation in a fixed cell (12 atoms, 16 k-points, cell with vacuum, 5 steps): 12 s on 4 vCPUs (AMD EPYC).", "r²SCAN+rVV10 relaxation in a fixed cell, 5 runs (cell with vacuum): from 7 s (16 atoms, 16 k-points, 5 steps) to 17 s (40 atoms, 9 k-points, 4 steps) on 16 vCPUs, summing to 62 s.", "r²SCAN+rVV10 single point, 11 runs: from 4 s (4 atoms, 5×5×5 k-mesh) to 32 s (28 atoms, 12 k-points, cell with vacuum) on 4 vCPUs (AMD EPYC), summing to 2.6 min.", "r²SCAN+rVV10 single point (40 atoms, 12 k-points, cell with vacuum): 21 s on 16 vCPUs (AMD EPYC).", "r²SCAN+rVV10 single point with band energies, 3 runs (cell with vacuum): from 7 s (16 atoms, 25 k-points, bands at 12 k-points) to 32 s (40 atoms, 12 k-points, bands at 22 k-points) on 16 vCPUs (AMD EPYC), summing to 63 s.", "r²SCAN+rVV10 single point with band energies (4 atoms, 100 k-points, bands at 1 k-point): 5 s on 4 vCPUs (AMD EPYC).", "HSE06 single point with band energies (4 atoms, 100 k-points, bands at 1 k-point): 9 s on 16 vCPUs (AMD EPYC).", "HSE06 single point, 3 runs (cell with vacuum): from 10 s (12 atoms, 9 k-points) to 37 s (28 atoms, 6 k-points) on 16 vCPUs (AMD EPYC), summing to 62 s.", "Together these used 1.7 vCPU-hours.", "These runs were for 3 cuts of its faces together."]}}